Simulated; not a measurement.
{"material": "amorphous Si₂₃Ge₁₄Se₆₃", "nominal_atomic_percent": {"Ge": 14.0, "Se": 63.0, "Si": 23.0}, "how_its_cells_were_made": "A learned potential (a NEP) cooled 6 melts of about 100 atoms (starting temperature 1200 K) at 0.7 K/ps, under 0.3 GPa, and another, PET-MAD, annealed them. VASP, in r²SCAN+rVV10 without spin, then relaxed each glass's atoms and volume at 0 K. The melts were cooled under a load, which was chosen to bring six trial glasses near their measured densities. So fast a quench leaves more disorder than a real glass has, and the composition may really crystallise or unmix.", "cell": "Number 4 of 6. One cell's values scatter about the glass's.", "atoms_in_the_cell": {"Ge": 14, "Se": 63, "Si": 23}, "structure": {"method": "A learned potential's quench, last relaxed in r²SCAN+rVV10 by our DFT code.", "cubic_cell_side_angstrom": 14.463, "positions_angstrom": {"Ge": [[12.68, 5.62, 7.67], [1.9, 11.33, 4.61], [2.42, 5.6, 5.8], [5.64, 3.53, 8.71], [6.45, 3.62, 3.4], [11.61, 8.69, 6.86], [12.0, 1.28, 6.48], [0.52, 1.37, 12.66], [4.4, 8.05, 8.42], [0.28, 0.06, 0.38], [10.16, 5.02, 5.63], [11.13, 8.44, 11.89], [3.6, 10.06, 6.02], [11.81, 11.8, 5.44]], "Se": [[8.63, 7.88, 0.87], [3.07, 5.12, 0.93], [2.37, 9.81, 8.11], [5.85, 12.1, 3.22], [12.39, 6.47, 11.58], [2.5, 6.32, 8.32], [1.31, 10.89, 13.66], [6.72, 3.84, 6.62], [5.39, 12.74, 10.34], [4.65, 12.69, 14.13], [9.48, 1.41, 6.48], [4.3, 3.32, 12.33], [2.4, 0.38, 11.38], [11.68, 9.55, 13.91], [1.08, 7.72, 5.19], [8.52, 0.26, 2.94], [11.99, 5.77, 0.85], [7.82, 10.48, 8.74], [6.04, 0.46, 5.94], [12.11, 6.65, 5.45], [8.44, 1.28, 12.68], [9.46, 3.01, 9.79], [11.4, 10.15, 10.25], [11.86, 12.65, 7.79], [5.95, 1.47, 9.83], [0.31, 10.99, 2.87], [0.93, 0.02, 7.78], [8.85, 12.3, 5.52], [4.05, 2.99, 3.98], [8.97, 13.81, 9.41], [11.82, 3.22, 4.74], [0.33, 4.35, 6.89], [0.53, 3.87, 12.77], [2.84, 6.5, 11.89], [5.81, 6.19, 2.82], [6.4, 3.16, 0.96], [3.52, 2.88, 7.75], [4.7, 9.67, 12.36], [0.47, 4.59, 3.04], [13.14, 1.69, 1.39], [0.21, 11.96, 10.05], [6.08, 6.48, 13.53], [4.88, 11.87, 6.87], [9.3, 11.46, 1.78], [2.22, 1.42, 1.25], [11.82, 3.02, 12.85], [14.42, 11.18, 6.15], [8.36, 8.6, 4.28], [3.53, 9.47, 1.54], [9.39, 5.03, 3.21], [11.79, 8.95, 2.85], [13.63, 7.88, 8.52], [7.97, 11.74, 12.47], [11.93, 14.18, 4.39], [0.33, 7.72, 1.0], [9.08, 5.06, 13.03], [4.86, 8.09, 5.91], [13.41, 0.98, 10.82], [0.56, 1.53, 4.66], [6.06, 5.6, 9.88], [8.79, 8.15, 11.55], [2.79, 13.48, 4.16], [9.82, 7.51, 8.07]], "Si": [[0.54, 2.3, 2.45], [3.55, 10.68, 14.04], [8.15, 1.25, 10.41], [14.08, 3.58, 4.87], [8.06, 12.53, 3.37], [8.09, 6.82, 2.83], [5.69, 11.73, 12.36], [1.16, 7.94, 7.4], [2.59, 4.6, 13.19], [14.13, 12.6, 7.94], [4.92, 2.5, 5.96], [7.62, 12.21, 10.26], [4.89, 13.18, 5.03], [9.68, 3.09, 12.09], [9.44, 9.14, 9.61], [1.3, 9.78, 1.19], [9.69, 14.38, 4.87], [5.36, 5.12, 0.75], [0.68, 14.23, 10.07], [11.35, 5.22, 13.2], [4.86, 5.47, 11.85], [12.52, 8.0, 0.89], [9.54, 9.27, 2.43]]}}, "density": {"method": "The volume that VASP's r²SCAN+rVV10 gave after the learned potential's quench.", "known_error": "It was about 4% under the measured density in 32 chalcogenide glasses and films.", "g_per_cm3": 3.64}, "thermal_conductivity": {"method": "Calculated by the harmonic theory of Allen and Feldman, in r²SCAN+rVV10 without spin, by our plane-wave PAW DFT code. That relaxed the cell's atoms again at its volume, to 0.003 eV/Å, and found its force constants by perturbation theory, at 300 eV and Γ. They were interpolated to 4×4×4 wavevectors, with the long-ranged forces of the Born charges. A mode's diffusivity sums its couplings to the others by the heat flux, and we gave that sum's delta function a Gaussian's standard deviation of 0.48 meV, which is four spacings of the lower half of the modes. The modes have Bose–Einstein statistics, and the structure is frozen at every temperature. Anharmonicity, the long free paths of sound waves, any electrons' heat and a film's interfaces are left out.", "known_error": "It usually reads low, and it failed its check on changes. For about 35 chalcogenide glasses and films at room temperature, it gave a median of about 0.75 of the measured value, and 0.6 to 1.15 for eight in ten. Most bulk selenides read about 0.7, as did Ge₂Sb₂Te₅, the best-measured film, while one laboratory's films and two Te-rich glasses mostly read high. It followed the changes among bulk Ge–Ga–Se glasses, but among like tellurides it did worse than assuming none. Other temperatures are unchecked, and many such glasses soften or crystallise below 600 K.", "at_300_k_w_per_m_k": 0.158, "along_x_y_and_z_at_300_k_w_per_m_k": [0.161, 0.162, 0.15], "by_temperature_w_per_m_k": {"100 K": 0.134, "150 K": 0.145, "200 K": 0.152, "250 K": 0.155, "300 K": 0.158, "400 K": 0.16, "500 K": 0.162, "600 K": 0.162}}, "dielectric_response": {"method": "Perturbation theory in r²SCAN+rVV10 by our DFT code, on one shifted k-point, with the ions' part from the harmonic modes at Γ. One soft mode can dominate that part in a cell.", "known_error": "These weren't checked against measurements, and defect levels in a quenched cell's gap can inflate them. In 99 chalcogenide cells the electronic constant was a median 6% above that of a method in VASP, and the static one 9%.", "electronic_dielectric_constant": 5.43, "static_dielectric_constant": 7.97, "mean_born_charges_e": {"Ge": 1.94, "Se": -1.28, "Si": 2.33}}, "run_times": ["r²SCAN+rVV10 relaxation, perturbation theory with a field and Allen–Feldman sums in our DFT code (100 atoms): 843 s on 16 vCPUs (AMD EPYC)."]}